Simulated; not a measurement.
{"formula": "Ag2PdO2", "space_group": "Immm", "property": "point defect", "of": {"defect": "O vacancy"}, "method": {"name": "HSE06 supercell at one k-point, with the atoms held where r²SCAN left them after a search in PBEsol, and corrected for its size", "program": "VASP 6.6.1, with our DFT code for the band gap and the permittivities, and pydefect 0.10.1 for the correction", "known_error": "Seven anion vacancies' levels were 0.5 eV from measured ones on average."}, "notes": ["Charges from +2 to −2 were calculated, in a supercell of 60 atoms whose images lie 9.6 Å apart. There, at one mean-value k-point, away from Γ, VASP relaxed ten defect structures with PBEsol, and then, with r²SCAN, the best at each charge that the defect held. A relaxation stops, often at its first step in the second functional, once it is predicted to gain under 4 meV more in the first or 8 meV in the second, and that gain is counted. One that runs out of steps may have up to 50 meV left. The size correction (after Kumagai and Oba) uses a static permittivity of 11 to 40 by axis.", "The remaining notes are on the crystal's structure and ground state.", "r²SCAN puts Cu's and Ag's filled d levels too high, so such a compound's gap is typically 0.8 to 1.5 eV too narrow, and can close."], "caution": "Some of these results are doubtful; see the notes after them.", "values": {"host_band_gap_eV": 1.12, "stable_charges": [0], "transition_levels": []}, "structure": {"cell": {"a": 3.01, "b": 4.554, "c": 9.938}, "sites": [["Ag", "4i", 0, 0, 0.3576], ["Pd", "2a", 0, 0, 0], ["O", "4j", 0.5, 0, 0.1392]], "relaxed_in": "r²SCAN", "starting_structure": "a measured one from the Crystallography Open Database"}, "ground_state": {"method": "r²SCAN", "program": "our DFT code", "energy_above_hull_meV_per_atom": 33, "magnetic_order": "none"}, "notes_on_the_results": {"notes": ["The perfect crystal gains by a distortion that a defect or a carrier set off in another calculation, so it is probably unstable at 0 K, and these numbers are for the undistorted form.", "VASP then ran HSE06 on three of the defect's structures and on the perfect cell, with the atoms held. Those are the states that were stable in r²SCAN or might become so, and the hybrid hasn't tested any other charge. The valence-band top is the perfect cell's highest level, moved by r²SCAN's step from its k-point to the true top, and the gap of 1.1 eV is HSE06's by our DFT code.", "The defect is neutral at every Fermi level, with no level found in the gap. No positive state was found to be stable in the gap. No negative state was found to be stable in the gap (though the crossing (0/−1) lies only 0.06 eV inside the conduction band).", "Counting from the valence-band top, the study from r²SCAN's energies, in the same gap, has no level in the gap.", "At a charge of 0, its 2 nearest Pd (at first 2.04 Å away) move about 0.05 Å inwards, and its 2 nearest Ag (at first 2.28 Å away) move about 0.35 Å inwards."]}, "run_times": {"this_property": ["Our DFT code, r²SCAN single point, 2 runs (5 atoms): 4 s (135 k-points) and 8 s (512 k-points) on 4 vCPUs (AMD EPYC).", "Our DFT code, HSE06 single point with band energies (5 atoms, 243 k-points, bands at 6 k-points): 64 s on 16 vCPUs (Intel Xeon).", "Our DFT code, r²SCAN single point with band energies (5 atoms, 384 k-points, bands at 4 k-points): 7 s on 4 vCPUs (AMD EPYC).", "Our DFT code, r²SCAN DFPT Γ-point phonons, permittivity and Born charges with their ground state (5 atoms, 320 k-points, further k-points of its own for the field's response): 39 s on 16 vCPUs (AMD EPYC).", "Our DFT code, r²SCAN DFPT Γ-point phonons with their ground state (5 atoms, 1,296 k-points): 27 s on 16 vCPUs (AMD EPYC).", "pydefect, finite-size charge corrections, 12 runs: 2 to 3 s each on 4 vCPUs (AMD EPYC), summing to 35 s.", "Its runs, timed or not, include those on the perfect crystal, and the semilocal search for the defect's structures."]}}